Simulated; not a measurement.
{"material": "amorphous Sc₀.₅Y₀.₅O₁.₀₉N₀.₂₇ on GaN", "family": "amorphous insulators on GaN and silicon carbide", "design": {"channel": "GaN", "host": "Y", "guest": "Sc", "share": 0.5, "nitrogen": 0.2}, "what": "one periodic stack of amorphous Sc₀.₅Y₀.₅O₁.₀₉N₀.₂₇ and GaN(0001), with two interfaces", "formula": "Ga120Sc23Y23H18N134O57", "method": "Quenched from the melt with the learned potential PET-MAD, and partly relaxed in r²SCAN with the channel's inner planes held. The barriers use this stack's line-up, HSE06 edges for the channel, and dielectric-dependent PBE0 edges for the vibrating glass. The channel is two mirrored halves, whose backs are capped with hydrogen and face each other across a gap.", "check_against_measurements": {"summary": "Barriers for holes were compared with 18 photoemission values from three groups, mostly of simple oxides on GaN. A change of insulator within one group's values was 0.63 eV off, against 1.03 eV for predicting no change, but among the metal oxides alone it was hardly better than predicting no change. Barriers for electrons failed the same check (1.6 eV off, no better than no change), and oxynitrides, the interface's own dipole and the other properties are unchecked.", "properties": {"barrier for holes": {"bar": "missed, with an error in a change of 0.63 eV, where 0.5 was allowed and predicting no change gives 1.03", "least_change_taken_as_resolved": "0.65 eV"}}, "failed": {"barrier for electrons": "an error in a change of 1.63 eV, against a bar of 0.50 and 1.60 for predicting no change"}}, "known_limit": "Against 12 measured cases on GaN and SiC, ten of this method's conduction edges were within about 0.8 eV, as often high as low. MgO's was about 3 eV too low, and that of an oxide of Al and Ti 1.5 eV too high. So a change in the barrier for electrons between insulators was no better than predicting none.", "caveats": ["By our own rule, a cell is partly crystallised if its cations' strongest Bragg peak is over half a perfect crystal's. Glassy ones have 0.15 to 0.4 of it, and some lie between.", "The hybrid's gaps of these glasses can miss those of real films by about 2 eV either way. Silica's is 9.9 eV against a measured 8.9 (Afanas'ev and Stesmans, 2000), and MgO's barriers on GaN are 2.3 eV for holes and 0.1 for electrons, against a measured 1.2 and 2.8 (Supardan and colleagues, 2019)."], "quench_ps": 13.8, "partly_crystallised": false, "strongest_bragg_peak_of_the_cations": 0.283, "barriers_ev": {"electrons": 1.595, "holes": -0.628}, "r2scan_gap_at_one_k_point_ev": 0.552, "largest_force_left_ev_angstrom": 0.038, "structure_from_learned_potential": {"lattice_angstrom": [[9.567, 5.524, 0.0], [-9.567, 5.524, 0.0], [0.0, 0.0, 47.879]], "sites_fractional": [["Ga", 0.9938, 0.4953, 0.5856], ["Ga", 0.1652, 0.8315, 0.5858], ["Ga", 0.9991, 0.0019, 0.5858], ["Ga", 0.1618, 0.3336, 0.5858], ["Ga", 0.3365, 0.6643, 0.5864], ["Ga", 0.3315, 0.1706, 0.5859], ["Ga", 0.4994, 0.4998, 0.585], ["Ga", 0.6699, 0.8335, 0.586], ["Ga", 0.5005, 0.9991, 0.5775], ["Ga", 0.6626, 0.3335, 0.5864], ["Ga", 0.8305, 0.6625, 0.5852], ["Ga", 0.8317, 0.1633, 0.5868], ["N", 0.1667, 0.6643, 0.5738], ["N", 0.3324, 0.001, 0.5731], ["N", 0.1656, 0.1675, 0.5724], ["N", 0.3311, 0.498, 0.5724], ["N", 0.5007, 0.8318, 0.5722], ["N", 0.4977, 0.3321, 0.572], ["N", 0.6664, 0.6666, 0.5721], ["N", 0.8327, 0.9995, 0.5721], ["N", 0.6665, 0.168, 0.5727], ["N", 0.8296, 0.496, 0.5718], ["N", 0.9999, 0.8333, 0.573], ["N", 0.9947, 0.3309, 0.5721], ["Ga", 0.1665, 0.6658, 0.5322], ["Ga", 0.3312, 0.0004, 0.5308], ["Ga", 0.1662, 0.167, 0.5317], ["Ga", 0.3327, 0.4991, 0.5317], ["Ga", 0.5002, 0.8308, 0.5307], ["Ga", 0.5, 0.3334, 0.5316], ["Ga", 0.6669, 0.6665, 0.5316], ["Ga", 0.8335, 0.0002, 0.5317], ["Ga", 0.6696, 0.1697, 0.531], ["Ga", 0.8331, 0.4996, 0.5315], ["Ga", 0.9995, 0.8334, 0.5319], ["Ga", 0.9995, 0.3331, 0.5317], ["N", 0.0, 0.5, 0.5184], ["N", 0.1667, 0.8333, 0.5184], ["N", 0.0, 0.0, 0.5184], ["N", 0.1667, 0.3333, 0.5184], ["N", 0.3333, 0.6667, 0.5184], ["N", 0.3333, 0.1667, 0.5184], ["N", 0.5, 0.5, 0.5184], ["N", 0.6667, 0.8333, 0.5184], ["N", 0.5, 0.0, 0.5184], ["N", 0.6667, 0.3333, 0.5184], ["N", 0.8333, 0.6667, 0.5184], ["N", 0.8333, 0.1667, 0.5184], ["Ga", 0.0, 0.5, 0.4775], ["Ga", 0.1667, 0.8333, 0.4775], ["Ga", 0.0, 0.0, 0.4775], ["Ga", 0.1667, 0.3333, 0.4775], ["Ga", 0.3333, 0.6667, 0.4775], ["Ga", 0.3333, 0.1667, 0.4775], ["Ga", 0.5, 0.5, 0.4775], ["Ga", 0.6667, 0.8333, 0.4775], ["Ga", 0.5, 0.0, 0.4775], ["Ga", 0.6667, 0.3333, 0.4775], ["Ga", 0.8333, 0.6667, 0.4775], ["Ga", 0.8333, 0.1667, 0.4775], ["N", 0.1667, 0.6667, 0.4642], ["N", 0.3333, 1.0, 0.4642], ["N", 0.1667, 0.1667, 0.4642], ["N", 0.3333, 0.5, 0.4642], ["N", 0.5, 0.8333, 0.4642], ["N", 0.5, 0.3333, 0.4642], ["N", 0.6667, 0.6667, 0.4642], ["N", 0.8333, 1.0, 0.4642], ["N", 0.6667, 0.1667, 0.4642], ["N", 0.8333, 0.5, 0.4642], ["N", 0.0, 0.8333, 0.4642], ["N", 1.0, 0.3333, 0.4642], ["Ga", 0.1667, 0.6667, 0.4233], ["Ga", 0.3333, 1.0, 0.4233], ["Ga", 0.1667, 0.1667, 0.4233], ["Ga", 0.3333, 0.5, 0.4233], ["Ga", 0.5, 0.8333, 0.4233], ["Ga", 0.5, 0.3333, 0.4233], ["Ga", 0.6667, 0.6667, 0.4233], ["Ga", 0.8333, 1.0, 0.4233], ["Ga", 0.6667, 0.1667, 0.4233], ["Ga", 0.8333, 0.5, 0.4233], ["Ga", 0.0, 0.8333, 0.4233], ["Ga", 1.0, 0.3333, 0.4233], ["N", 0.0, 0.5, 0.4099], ["N", 0.1667, 0.8333, 0.4099], ["N", 0.0, 0.0, 0.4099], ["N", 0.1667, 0.3333, 0.4099], ["N", 0.3333, 0.6667, 0.4099], ["N", 0.3333, 0.1667, 0.4099], ["N", 0.5, 0.5, 0.4099], ["N", 0.6667, 0.8333, 0.4099], ["N", 0.5, 0.0, 0.4099], ["N", 0.6667, 0.3333, 0.4099], ["N", 0.8333, 0.6667, 0.4099], ["N", 0.8333, 0.1667, 0.4099], ["Ga", 0.0, 0.5, 0.369], ["Ga", 0.1667, 0.8333, 0.369], ["Ga", 0.0, 0.0, 0.369], ["Ga", 0.1667, 0.3333, 0.369], ["Ga", 0.3333, 0.6667, 0.369], ["Ga", 0.3333, 0.1667, 0.369], ["Ga", 0.5, 0.5, 0.369], ["Ga", 0.6667, 0.8333, 0.369], ["Ga", 0.5, 0.0, 0.369], ["Ga", 0.6667, 0.3333, 0.369], ["Ga", 0.8333, 0.6667, 0.369], ["Ga", 0.8333, 0.1667, 0.369], ["N", 0.1667, 0.6667, 0.3557], ["N", 0.3333, 1.0, 0.3557], ["N", 0.1667, 0.1667, 0.3557], ["N", 0.3333, 0.5, 0.3557], ["N", 0.5, 0.8333, 0.3557], ["N", 0.5, 0.3333, 0.3557], ["N", 0.6667, 0.6667, 0.3557], ["N", 0.8333, 1.0, 0.3557], ["N", 0.6667, 0.1667, 0.3557], ["N", 0.8333, 0.5, 0.3557], ["N", 0.0, 0.8333, 0.3557], ["N", 1.0, 0.3333, 0.3557], ["H", 0.3333, 1.0, 0.3344], ["H", 0.1667, 0.1667, 0.3344], ["H", 0.3333, 0.5, 0.3344], ["H", 0.5, 0.8333, 0.3344], ["H", 0.6667, 0.6667, 0.3344], ["H", 0.6667, 0.1667, 0.3344], ["H", 0.8333, 0.5, 0.3344], ["H", 0.0, 0.8333, 0.3344], ["H", 1.0, 0.3333, 0.3344], ["Ga", 0.0052, 0.5078, 0.9986], ["Ga", 0.1823, 0.8414, 0.9994], ["Ga", 0.0043, 0.9923, 0.9978], ["Ga", 0.169, 0.3318, 0.9984], ["Ga", 0.3368, 0.6648, 0.0075], ["Ga", 0.3377, 0.1701, 0.001], ["Ga", 0.5061, 0.4995, 0.9972], ["Ga", 0.6711, 0.8375, 0.0022], ["Ga", 0.506, 0.0002, 0.0018], ["Ga", 0.6722, 0.3271, 0.9966], ["Ga", 0.8312, 0.662, 1.0], ["Ga", 0.8401, 0.1697, 0.9999], ["N", 0.172, 0.6698, 0.0136], ["N", 0.342, 0.0058, 0.0143], ["N", 0.166, 0.1636, 0.0128], ["N", 0.3373, 0.4968, 0.0127], ["N", 0.5024, 0.8322, 0.015], ["N", 0.5085, 0.3359, 0.0127], ["N", 0.6683, 0.6677, 0.0132], ["N", 0.8418, 0.0025, 0.0129], ["N", 0.6736, 0.1662, 0.0139], ["N", 0.8342, 0.4977, 0.0126], ["N", 0.0042, 0.8273, 0.0122], ["N", 0.0062, 0.3393, 0.0121], ["Ga", 0.1651, 0.6669, 0.0549], ["Ga", 0.3342, 0.001, 0.0547], ["Ga", 0.1661, 0.1657, 0.0538], ["Ga", 0.334, 0.4971, 0.0546], ["Ga", 0.5016, 0.8348, 0.0559], ["Ga", 0.5022, 0.3339, 0.0535], ["Ga", 0.6667, 0.6659, 0.0541], ["Ga", 0.8357, 0.0014, 0.054], ["Ga", 0.6682, 0.1681, 0.0543], ["Ga", 0.8326, 0.4989, 0.0536], ["Ga", 0.0002, 0.8327, 0.0536], ["Ga", 0.001, 0.3344, 0.0535], ["N", 0.0, 0.5, 0.0676], ["N", 0.1667, 0.8333, 0.0676], ["N", 0.0, 0.0, 0.0676], ["N", 0.1667, 0.3333, 0.0676], ["N", 0.3333, 0.6667, 0.0676], ["N", 0.3333, 0.1667, 0.0676], ["N", 0.5, 0.5, 0.0676], ["N", 0.6667, 0.8333, 0.0676], ["N", 0.5, 0.0, 0.0676], ["N", 0.6667, 0.3333, 0.0676], ["N", 0.8333, 0.6667, 0.0676], ["N", 0.8333, 0.1667, 0.0676], ["Ga", 0.0, 0.5, 0.1085], ["Ga", 0.1667, 0.8333, 0.1085], ["Ga", 0.0, 0.0, 0.1085], ["Ga", 0.1667, 0.3333, 0.1085], ["Ga", 0.3333, 0.6667, 0.1085], ["Ga", 0.3333, 0.1667, 0.1085], ["Ga", 0.5, 0.5, 0.1085], ["Ga", 0.6667, 0.8333, 0.1085], ["Ga", 0.5, 0.0, 0.1085], ["Ga", 0.6667, 0.3333, 0.1085], ["Ga", 0.8333, 0.6667, 0.1085], ["Ga", 0.8333, 0.1667, 0.1085], ["N", 0.1667, 0.6667, 0.1219], ["N", 0.3333, 1.0, 0.1219], ["N", 0.1667, 0.1667, 0.1219], ["N", 0.3333, 0.5, 0.1219], ["N", 0.5, 0.8333, 0.1219], ["N", 0.5, 0.3333, 0.1219], ["N", 0.6667, 0.6667, 0.1219], ["N", 0.8333, 1.0, 0.1219], ["N", 0.6667, 0.1667, 0.1219], ["N", 0.8333, 0.5, 0.1219], ["N", 0.0, 0.8333, 0.1219], ["N", 1.0, 0.3333, 0.1219], ["Ga", 0.1667, 0.6667, 0.1627], ["Ga", 0.3333, 1.0, 0.1627], ["Ga", 0.1667, 0.1667, 0.1627], ["Ga", 0.3333, 0.5, 0.1627], ["Ga", 0.5, 0.8333, 0.1627], ["Ga", 0.5, 0.3333, 0.1627], ["Ga", 0.6667, 0.6667, 0.1627], ["Ga", 0.8333, 1.0, 0.1627], ["Ga", 0.6667, 0.1667, 0.1627], ["Ga", 0.8333, 0.5, 0.1627], ["Ga", 0.0, 0.8333, 0.1627], ["Ga", 1.0, 0.3333, 0.1627], ["N", 0.0, 0.5, 0.1761], ["N", 0.1667, 0.8333, 0.1761], ["N", 0.0, 0.0, 0.1761], ["N", 0.1667, 0.3333, 0.1761], ["N", 0.3333, 0.6667, 0.1761], ["N", 0.3333, 0.1667, 0.1761], ["N", 0.5, 0.5, 0.1761], ["N", 0.6667, 0.8333, 0.1761], ["N", 0.5, 0.0, 0.1761], ["N", 0.6667, 0.3333, 0.1761], ["N", 0.8333, 0.6667, 0.1761], ["N", 0.8333, 0.1667, 0.1761], ["Ga", 0.0, 0.5, 0.217], ["Ga", 0.1667, 0.8333, 0.217], ["Ga", 0.0, 0.0, 0.217], ["Ga", 0.1667, 0.3333, 0.217], ["Ga", 0.3333, 0.6667, 0.217], ["Ga", 0.3333, 0.1667, 0.217], ["Ga", 0.5, 0.5, 0.217], ["Ga", 0.6667, 0.8333, 0.217], ["Ga", 0.5, 0.0, 0.217], ["Ga", 0.6667, 0.3333, 0.217], ["Ga", 0.8333, 0.6667, 0.217], ["Ga", 0.8333, 0.1667, 0.217], ["N", 0.1667, 0.6667, 0.2303], ["N", 0.3333, 1.0, 0.2303], ["N", 0.1667, 0.1667, 0.2303], ["N", 0.3333, 0.5, 0.2303], ["N", 0.5, 0.8333, 0.2303], ["N", 0.5, 0.3333, 0.2303], ["N", 0.6667, 0.6667, 0.2303], ["N", 0.8333, 1.0, 0.2303], ["N", 0.6667, 0.1667, 0.2303], ["N", 0.8333, 0.5, 0.2303], ["N", 0.0, 0.8333, 0.2303], ["N", 1.0, 0.3333, 0.2303], ["H", 0.3333, 1.0, 0.2517], ["H", 0.1667, 0.1667, 0.2517], ["H", 0.3333, 0.5, 0.2517], ["H", 0.5, 0.8333, 0.2517], ["H", 0.6667, 0.6667, 0.2517], ["H", 0.6667, 0.1667, 0.2517], ["H", 0.8333, 0.5, 0.2517], ["H", 0.0, 0.8333, 0.2517], ["H", 1.0, 0.3333, 0.2517], ["Y", 0.7324, 0.6007, 0.8102], ["O", 0.6486, 0.3359, 0.6247], ["N", 0.7665, 0.6248, 0.8557], ["Sc", 0.3677, 0.9404, 0.7688], ["N", 0.8816, 0.5222, 0.7924], ["Y", 0.5841, 0.8734, 0.822], ["Y", 0.8157, 0.339, 0.7641], ["O", 0.6041, 0.0661, 0.9079], ["Sc", 0.0291, 0.2158, 0.7596], ["O", 0.4278, 0.6517, 0.6923], ["O", 0.8543, 0.1732, 0.9601], ["O", 0.5189, 0.9954, 0.7958], ["Sc", 0.6575, 0.6977, 0.9438], ["O", 0.6421, 0.6847, 0.9024], ["Sc", 0.3241, 0.2082, 0.7029], ["O", 0.9763, 0.2961, 0.9073], ["Sc", 0.9924, 0.6993, 0.7697], ["O", 0.3235, 0.9852, 0.9036], ["Y", 0.0242, 0.4658, 0.8178], ["Y", 0.6389, 0.3265, 0.7091], ["Y", 0.8159, 0.6667, 0.7049], ["N", 0.1534, 0.1933, 0.7889], ["O", 0.9906, 0.6607, 0.676], ["O", 0.8422, 0.6483, 0.6231], ["O", 0.819, 0.1484, 0.6247], ["N", 0.5156, 0.5064, 0.9575], ["O", 0.9897, 0.3422, 0.7296], ["Sc", 0.178, 0.8147, 0.7082], ["O", 0.9751, 0.2993, 0.8489], ["O", 0.8098, 0.6567, 0.9594], ["O", 0.9951, 0.8212, 0.8954], ["O", 0.672, 0.8332, 0.6241], ["O", 0.3589, 0.672, 0.6249], ["Y", 0.8165, 0.8579, 0.876], ["Sc", 0.9834, 0.4936, 0.7065], ["Sc", 0.6828, 0.0127, 0.9409], ["O", 0.2144, 0.866, 0.9618], ["O", 0.6408, 0.9627, 0.6803], ["O", 0.6623, 0.8508, 0.9635], ["Sc", 0.6745, 0.4537, 0.9379], ["O", 0.6705, 0.1828, 0.7332], ["Y", 0.8051, 0.1442, 0.7073], ["O", 0.5703, 0.6745, 0.8128], ["O", 0.5074, 0.3442, 0.9113], ["O", 0.1663, 0.6447, 0.7207], ["Sc", 0.4634, 0.8432, 0.7005], ["Sc", 0.9642, 0.3071, 0.6489], ["N", 0.3246, 0.3403, 0.6733], ["Sc", 0.3871, 0.5042, 0.8181], ["Y", 0.0124, 0.14, 0.9361], ["Y", 0.5268, 0.6645, 0.6507], ["O", 0.9998, 0.9613, 0.959], ["N", 0.8323, 0.5064, 0.7299], ["Sc", 0.8094, 0.4801, 0.6474], ["Sc", 0.896, 0.375, 0.9382], ["O", 0.1976, 0.2041, 0.9075], ["N", 0.0721, 0.0923, 0.8495], ["Sc", 0.4907, 0.3526, 0.6491], ["Y", 0.0237, 0.7779, 0.9419], ["O", 0.1815, 0.0102, 0.678], ["Sc", 0.9492, 0.1422, 0.8226], ["Y", 0.0023, 0.0072, 0.7082], ["O", 0.4248, 0.8264, 0.8528], ["Y", 0.45, 0.0984, 0.9387], ["Y", 0.5581, 0.4973, 0.8774], ["Sc", 0.9246, 0.6269, 0.8766], ["N", 0.7733, 0.9914, 0.8456], ["O", 0.0201, 0.8252, 0.7281], ["Y", 0.2367, 0.4381, 0.703], ["O", 0.3291, 0.1747, 0.6249], ["O", 0.8484, 0.5024, 0.9112], ["O", 0.1803, 0.226, 0.7264], ["N", 0.841, 0.8434, 0.6774], ["Y", 0.3528, 0.0189, 0.6513], ["O", 0.6114, 0.1591, 0.854], ["Sc", 0.2496, 0.776, 0.8309], ["O", 0.6677, 0.4951, 0.674], ["O", 0.3583, 0.4517, 0.8587], ["Y", 0.4888, 0.1664, 0.8194], ["O", 0.1888, 0.805, 0.7886], ["O", 0.316, 0.8334, 0.6741], ["O", 0.3436, 0.1837, 0.9624], ["O", 0.5025, 0.5014, 0.6232], ["O", 0.2541, 0.5867, 0.8132], ["O", 0.1771, 0.3225, 0.9599], ["O", 0.1311, 0.3216, 0.6236], ["O", 0.5225, 0.991, 0.9639], ["Y", 0.1803, 0.0219, 0.8796], ["O", 0.0719, 0.6421, 0.8496], ["Sc", 0.3476, 0.3328, 0.9401], ["Y", 0.1323, 0.997, 0.8086], ["N", 0.9785, 0.1562, 0.6731], ["O", 0.0125, 0.5406, 0.9605], ["O", 0.182, 0.8408, 0.6247], ["O", 0.9261, 0.8039, 0.7922], ["N", 0.9284, 0.2639, 0.7901], ["Sc", 0.3548, 0.2742, 0.7715], ["Sc", 0.4553, 0.9935, 0.8747], ["Sc", 0.1559, 0.192, 0.6482], ["O", 0.8188, 0.0006, 0.9093], ["O", 0.9996, 0.0072, 0.6245], ["O", 0.4633, 0.3166, 0.7323], ["O", 0.341, 0.0936, 0.7806], ["N", 0.492, 0.383, 0.8042], ["N", 0.2965, 0.9924, 0.8417], ["Sc", 0.8075, 0.9856, 0.6516], ["O", 0.1136, 0.4721, 0.6738], ["N", 0.6884, 0.307, 0.957], ["Y", 0.9855, 0.8276, 0.6472], ["O", 0.8265, 0.3391, 0.6771], ["Y", 0.1796, 0.6497, 0.6472], ["Y", 0.1452, 0.306, 0.8742], ["Y", 0.7887, 0.1551, 0.8776], ["O", 0.37, 0.9212, 0.7272], ["O", 0.9812, 0.4857, 0.6247], ["O", 0.8826, 0.0504, 0.7366], ["O", 0.4759, 0.195, 0.6772]]}, "structure_after_r2scan": {"lattice_angstrom": [[9.567, 5.524, 0.0], [-9.567, 5.524, 0.0], [0.0, 0.0, 47.879]], "sites_fractional": [["Ga", 0.9916, 0.4955, 0.5863], ["Ga", 0.1629, 0.8317, 0.5864], ["Ga", 0.9967, 0.0023, 0.5862], ["Ga", 0.1601, 0.3348, 0.5867], ["Ga", 0.3352, 0.6654, 0.5874], ["Ga", 0.3296, 0.1714, 0.5864], ["Ga", 0.4977, 0.5009, 0.5861], ["Ga", 0.6676, 0.8337, 0.5863], ["Ga", 0.4998, 0.9998, 0.5781], ["Ga", 0.6605, 0.3341, 0.5872], ["Ga", 0.8286, 0.6625, 0.5859], ["Ga", 0.8301, 0.1645, 0.5873], ["N", 0.165, 0.6647, 0.5741], ["N", 0.331, 0.0015, 0.5734], ["N", 0.1636, 0.1684, 0.5728], ["N", 0.3297, 0.499, 0.5729], ["N", 0.4988, 0.8319, 0.5722], ["N", 0.496, 0.3333, 0.5724], ["N", 0.6647, 0.6666, 0.5724], ["N", 0.8308, 0.0003, 0.5723], ["N", 0.6651, 0.1692, 0.5728], ["N", 0.8279, 0.4965, 0.5722], ["N", 0.9979, 0.8337, 0.5732], ["N", 0.9936, 0.3318, 0.5724], ["Ga", 0.1663, 0.6657, 0.5326], ["Ga", 0.331, 0.0005, 0.5313], ["Ga", 0.1659, 0.1673, 0.5321], ["Ga", 0.3326, 0.4993, 0.5322], ["Ga", 0.4999, 0.8307, 0.531], ["Ga", 0.4999, 0.3338, 0.532], ["Ga", 0.6666, 0.6664, 0.532], ["Ga", 0.8333, 0.0003, 0.532], ["Ga", 0.6694, 0.1699, 0.5314], ["Ga", 0.8329, 0.4997, 0.5319], ["Ga", 0.999, 0.8334, 0.5322], ["Ga", 0.9995, 0.3333, 0.5321], ["N", 0.0, 0.5, 0.5184], ["N", 0.1667, 0.8333, 0.5184], ["N", 0.0, 0.0, 0.5184], ["N", 0.1667, 0.3333, 0.5184], ["N", 0.3333, 0.6667, 0.5184], ["N", 0.3333, 0.1667, 0.5184], ["N", 0.5, 0.5, 0.5184], ["N", 0.6667, 0.8333, 0.5184], ["N", 0.5, 0.0, 0.5184], ["N", 0.6667, 0.3333, 0.5184], ["N", 0.8333, 0.6667, 0.5184], ["N", 0.8333, 0.1667, 0.5184], ["Ga", 0.0, 0.5, 0.4775], ["Ga", 0.1667, 0.8333, 0.4775], ["Ga", 0.0, 0.0, 0.4775], ["Ga", 0.1667, 0.3333, 0.4775], ["Ga", 0.3333, 0.6667, 0.4775], ["Ga", 0.3333, 0.1667, 0.4775], ["Ga", 0.5, 0.5, 0.4775], ["Ga", 0.6667, 0.8333, 0.4775], ["Ga", 0.5, 0.0, 0.4775], ["Ga", 0.6667, 0.3333, 0.4775], ["Ga", 0.8333, 0.6667, 0.4775], ["Ga", 0.8333, 0.1667, 0.4775], ["N", 0.1667, 0.6667, 0.4642], ["N", 0.3333, 1.0, 0.4642], ["N", 0.1667, 0.1667, 0.4642], ["N", 0.3333, 0.5, 0.4642], ["N", 0.5, 0.8333, 0.4642], ["N", 0.5, 0.3333, 0.4642], ["N", 0.6667, 0.6667, 0.4642], ["N", 0.8333, 1.0, 0.4642], ["N", 0.6667, 0.1667, 0.4642], ["N", 0.8333, 0.5, 0.4642], ["N", 0.0, 0.8333, 0.4642], ["N", 1.0, 0.3333, 0.4642], ["Ga", 0.1667, 0.6667, 0.4233], ["Ga", 0.3333, 1.0, 0.4233], ["Ga", 0.1667, 0.1667, 0.4233], ["Ga", 0.3333, 0.5, 0.4233], ["Ga", 0.5, 0.8333, 0.4233], ["Ga", 0.5, 0.3333, 0.4233], ["Ga", 0.6667, 0.6667, 0.4233], ["Ga", 0.8333, 1.0, 0.4233], ["Ga", 0.6667, 0.1667, 0.4233], ["Ga", 0.8333, 0.5, 0.4233], ["Ga", 0.0, 0.8333, 0.4233], ["Ga", 1.0, 0.3333, 0.4233], ["N", 0.0, 0.5, 0.4099], ["N", 0.1667, 0.8333, 0.4099], ["N", 0.0, 0.0, 0.4099], ["N", 0.1667, 0.3333, 0.4099], ["N", 0.3333, 0.6667, 0.4099], ["N", 0.3333, 0.1667, 0.4099], ["N", 0.5, 0.5, 0.4099], ["N", 0.6667, 0.8333, 0.4099], ["N", 0.5, 0.0, 0.4099], ["N", 0.6667, 0.3333, 0.4099], ["N", 0.8333, 0.6667, 0.4099], ["N", 0.8333, 0.1667, 0.4099], ["Ga", 0.0, 0.5, 0.369], ["Ga", 0.1667, 0.8333, 0.369], ["Ga", 0.0, 0.0, 0.369], ["Ga", 0.1667, 0.3333, 0.369], ["Ga", 0.3333, 0.6667, 0.369], ["Ga", 0.3333, 0.1667, 0.369], ["Ga", 0.5, 0.5, 0.369], ["Ga", 0.6667, 0.8333, 0.369], ["Ga", 0.5, 0.0, 0.369], ["Ga", 0.6667, 0.3333, 0.369], ["Ga", 0.8333, 0.6667, 0.369], ["Ga", 0.8333, 0.1667, 0.369], ["N", 0.1667, 0.6667, 0.3557], ["N", 0.3333, 1.0, 0.3557], ["N", 0.1667, 0.1667, 0.3557], ["N", 0.3333, 0.5, 0.3557], ["N", 0.5, 0.8333, 0.3557], ["N", 0.5, 0.3333, 0.3557], ["N", 0.6667, 0.6667, 0.3557], ["N", 0.8333, 1.0, 0.3557], ["N", 0.6667, 0.1667, 0.3557], ["N", 0.8333, 0.5, 0.3557], ["N", 0.0, 0.8333, 0.3557], ["N", 1.0, 0.3333, 0.3557], ["H", 0.3333, 1.0, 0.3344], ["H", 0.1667, 0.1667, 0.3344], ["H", 0.3333, 0.5, 0.3344], ["H", 0.5, 0.8333, 0.3344], ["H", 0.6667, 0.6667, 0.3344], ["H", 0.6667, 0.1667, 0.3344], ["H", 0.8333, 0.5, 0.3344], ["H", 0.0, 0.8333, 0.3344], ["H", 1.0, 0.3333, 0.3344], ["Ga", 0.0038, 0.5062, 0.9989], ["Ga", 0.1775, 0.8393, 0.9998], ["Ga", 0.0024, 0.9914, 0.9977], ["Ga", 0.1672, 0.3303, 0.9985], ["Ga", 0.3352, 0.6654, 0.0069], ["Ga", 0.3368, 0.1697, 0.0005], ["Ga", 0.5053, 0.5001, 0.9971], ["Ga", 0.6688, 0.8378, 0.0022], ["Ga", 0.5033, 0.0014, 0.0008], ["Ga", 0.6717, 0.3287, 0.9965], ["Ga", 0.8312, 0.6633, 0.0003], ["Ga", 0.8376, 0.1687, 0.9996], ["N", 0.1701, 0.6685, 0.014], ["N", 0.3396, 0.0051, 0.0141], ["N", 0.1653, 0.163, 0.0128], ["N", 0.3357, 0.4972, 0.0126], ["N", 0.5003, 0.8335, 0.0148], ["N", 0.5073, 0.3361, 0.0127], ["N", 0.6676, 0.6687, 0.0133], ["N", 0.84, 0.0025, 0.013], ["N", 0.6719, 0.1663, 0.0137], ["N", 0.834, 0.4986, 0.0129], ["N", 0.0023, 0.8279, 0.013], ["N", 0.0042, 0.3376, 0.0122], ["Ga", 0.165, 0.6668, 0.0548], ["Ga", 0.3342, 0.0012, 0.0543], ["Ga", 0.166, 0.1654, 0.0535], ["Ga", 0.3338, 0.4972, 0.0542], ["Ga", 0.5012, 0.8351, 0.0554], ["Ga", 0.502, 0.3339, 0.0532], ["Ga", 0.6666, 0.666, 0.054], ["Ga", 0.8357, 0.0015, 0.0538], ["Ga", 0.6679, 0.1679, 0.0539], ["Ga", 0.8324, 0.4991, 0.0535], ["Ga", 0.9999, 0.8328, 0.0536], ["Ga", 0.0006, 0.3341, 0.0534], ["N", 0.0, 0.5, 0.0676], ["N", 0.1667, 0.8333, 0.0676], ["N", 0.0, 0.0, 0.0676], ["N", 0.1667, 0.3333, 0.0676], ["N", 0.3333, 0.6667, 0.0676], ["N", 0.3333, 0.1667, 0.0676], ["N", 0.5, 0.5, 0.0676], ["N", 0.6667, 0.8333, 0.0676], ["N", 0.5, 0.0, 0.0676], ["N", 0.6667, 0.3333, 0.0676], ["N", 0.8333, 0.6667, 0.0676], ["N", 0.8333, 0.1667, 0.0676], ["Ga", 0.0, 0.5, 0.1085], ["Ga", 0.1667, 0.8333, 0.1085], ["Ga", 0.0, 0.0, 0.1085], ["Ga", 0.1667, 0.3333, 0.1085], ["Ga", 0.3333, 0.6667, 0.1085], ["Ga", 0.3333, 0.1667, 0.1085], ["Ga", 0.5, 0.5, 0.1085], ["Ga", 0.6667, 0.8333, 0.1085], ["Ga", 0.5, 0.0, 0.1085], ["Ga", 0.6667, 0.3333, 0.1085], ["Ga", 0.8333, 0.6667, 0.1085], ["Ga", 0.8333, 0.1667, 0.1085], ["N", 0.1667, 0.6667, 0.1219], ["N", 0.3333, 1.0, 0.1219], ["N", 0.1667, 0.1667, 0.1219], ["N", 0.3333, 0.5, 0.1219], ["N", 0.5, 0.8333, 0.1219], ["N", 0.5, 0.3333, 0.1219], ["N", 0.6667, 0.6667, 0.1219], ["N", 0.8333, 1.0, 0.1219], ["N", 0.6667, 0.1667, 0.1219], ["N", 0.8333, 0.5, 0.1219], ["N", 0.0, 0.8333, 0.1219], ["N", 1.0, 0.3333, 0.1219], ["Ga", 0.1667, 0.6667, 0.1627], ["Ga", 0.3333, 1.0, 0.1627], ["Ga", 0.1667, 0.1667, 0.1627], ["Ga", 0.3333, 0.5, 0.1627], ["Ga", 0.5, 0.8333, 0.1627], ["Ga", 0.5, 0.3333, 0.1627], ["Ga", 0.6667, 0.6667, 0.1627], ["Ga", 0.8333, 1.0, 0.1627], ["Ga", 0.6667, 0.1667, 0.1627], ["Ga", 0.8333, 0.5, 0.1627], ["Ga", 0.0, 0.8333, 0.1627], ["Ga", 1.0, 0.3333, 0.1627], ["N", 0.0, 0.5, 0.1761], ["N", 0.1667, 0.8333, 0.1761], ["N", 0.0, 0.0, 0.1761], ["N", 0.1667, 0.3333, 0.1761], ["N", 0.3333, 0.6667, 0.1761], ["N", 0.3333, 0.1667, 0.1761], ["N", 0.5, 0.5, 0.1761], ["N", 0.6667, 0.8333, 0.1761], ["N", 0.5, 0.0, 0.1761], ["N", 0.6667, 0.3333, 0.1761], ["N", 0.8333, 0.6667, 0.1761], ["N", 0.8333, 0.1667, 0.1761], ["Ga", 0.0, 0.5, 0.217], ["Ga", 0.1667, 0.8333, 0.217], ["Ga", 0.0, 0.0, 0.217], ["Ga", 0.1667, 0.3333, 0.217], ["Ga", 0.3333, 0.6667, 0.217], ["Ga", 0.3333, 0.1667, 0.217], ["Ga", 0.5, 0.5, 0.217], ["Ga", 0.6667, 0.8333, 0.217], ["Ga", 0.5, 0.0, 0.217], ["Ga", 0.6667, 0.3333, 0.217], ["Ga", 0.8333, 0.6667, 0.217], ["Ga", 0.8333, 0.1667, 0.217], ["N", 0.1667, 0.6667, 0.2303], ["N", 0.3333, 1.0, 0.2303], ["N", 0.1667, 0.1667, 0.2303], ["N", 0.3333, 0.5, 0.2303], ["N", 0.5, 0.8333, 0.2303], ["N", 0.5, 0.3333, 0.2303], ["N", 0.6667, 0.6667, 0.2303], ["N", 0.8333, 1.0, 0.2303], ["N", 0.6667, 0.1667, 0.2303], ["N", 0.8333, 0.5, 0.2303], ["N", 0.0, 0.8333, 0.2303], ["N", 1.0, 0.3333, 0.2303], ["H", 0.3333, 1.0, 0.2517], ["H", 0.1667, 0.1667, 0.2517], ["H", 0.3333, 0.5, 0.2517], ["H", 0.5, 0.8333, 0.2517], ["H", 0.6667, 0.6667, 0.2517], ["H", 0.6667, 0.1667, 0.2517], ["H", 0.8333, 0.5, 0.2517], ["H", 0.0, 0.8333, 0.2517], ["H", 1.0, 0.3333, 0.2517], ["Y", 0.7259, 0.5912, 0.8095], ["O", 0.6432, 0.3366, 0.6252], ["N", 0.7613, 0.6175, 0.8552], ["Sc", 0.3427, 0.9182, 0.7693], ["N", 0.8697, 0.5078, 0.7925], ["Y", 0.575, 0.8619, 0.8216], ["Y", 0.7982, 0.3241, 0.7649], ["O", 0.6039, 0.0678, 0.9074], ["Sc", 0.0092, 0.203, 0.7599], ["O", 0.4145, 0.6525, 0.6932], ["O", 0.8496, 0.1708, 0.9602], ["O", 0.4924, 0.9723, 0.7963], ["Sc", 0.6612, 0.7027, 0.9439], ["O", 0.6463, 0.6752, 0.9034], ["Sc", 0.3111, 0.1993, 0.7035], ["O", 0.9671, 0.2875, 0.9071], ["Sc", 0.9787, 0.6764, 0.7674], ["O", 0.3229, 0.9823, 0.9043], ["Y", 0.015, 0.4553, 0.8171], ["Y", 0.6245, 0.3255, 0.7102], ["Y", 0.8047, 0.6675, 0.7057], ["N", 0.1192, 0.1604, 0.7895], ["O", 0.9808, 0.6615, 0.6774], ["O", 0.8368, 0.6486, 0.6237], ["O", 0.8149, 0.1532, 0.625], ["N", 0.5154, 0.5095, 0.9577], ["O", 0.9763, 0.3388, 0.7301], ["Sc", 0.1605, 0.8142, 0.7091], ["O", 0.97, 0.2896, 0.8481], ["O", 0.8099, 0.657, 0.9604], ["O", 0.9932, 0.814, 0.8952], ["O", 0.6647, 0.8343, 0.6241], ["O", 0.3559, 0.6768, 0.6257], ["Y", 0.8183, 0.8579, 0.8747], ["Sc", 0.9695, 0.494, 0.7086], ["Sc", 0.6788, 0.0105, 0.9401], ["O", 0.2007, 0.8511, 0.9626], ["O", 0.6313, 0.9625, 0.6792], ["O", 0.6523, 0.8485, 0.964], ["Sc", 0.6767, 0.4608, 0.9373], ["O", 0.6553, 0.1765, 0.7322], ["Y", 0.7935, 0.1471, 0.7064], ["O", 0.5624, 0.6621, 0.8146], ["O", 0.5077, 0.3422, 0.9119], ["O", 0.1186, 0.6523, 0.7307], ["Sc", 0.455, 0.8472, 0.7003], ["Sc", 0.9599, 0.312, 0.6496], ["N", 0.3151, 0.3359, 0.6743], ["Sc", 0.3789, 0.4928, 0.8188], ["Y", 0.0069, 0.134, 0.9355], ["Y", 0.526, 0.6688, 0.6522], ["O", 0.9922, 0.958, 0.9596], ["N", 0.8141, 0.5041, 0.7309], ["Sc", 0.8018, 0.4799, 0.6485], ["Sc", 0.8937, 0.3729, 0.9376], ["O", 0.1947, 0.2015, 0.9082], ["N", 0.0541, 0.073, 0.8517], ["Sc", 0.4825, 0.3516, 0.6497], ["Y", 0.0188, 0.7577, 0.9404], ["O", 0.1699, 0.0099, 0.6779], ["Sc", 0.9424, 0.1297, 0.8221], ["Y", 0.9874, 0.0064, 0.7081], ["O", 0.4177, 0.8133, 0.853], ["Y", 0.4625, 0.1167, 0.9358], ["Y", 0.5539, 0.4941, 0.8769], ["Sc", 0.9219, 0.6232, 0.8757], ["N", 0.7626, 0.9826, 0.8455], ["O", 0.0035, 0.83, 0.7271], ["Y", 0.2239, 0.4263, 0.7029], ["O", 0.3231, 0.1745, 0.6253], ["O", 0.8564, 0.5122, 0.9127], ["O", 0.1689, 0.2218, 0.7273], ["N", 0.8272, 0.8426, 0.6768], ["Y", 0.3424, 0.0168, 0.6519], ["O", 0.5983, 0.1497, 0.8533], ["Sc", 0.2422, 0.7631, 0.8308], ["O", 0.6573, 0.4941, 0.6745], ["O", 0.3501, 0.4411, 0.8597], ["Y", 0.4697, 0.1502, 0.8189], ["O", 0.1696, 0.7871, 0.7904], ["O", 0.2999, 0.8301, 0.6753], ["O", 0.3469, 0.1861, 0.9623], ["O", 0.4968, 0.5044, 0.6241], ["O", 0.2455, 0.5724, 0.8131], ["O", 0.1732, 0.3174, 0.9603], ["O", 0.1289, 0.3265, 0.6244], ["O", 0.521, 0.0012, 0.9632], ["Y", 0.1758, 0.0141, 0.8803], ["O", 0.0659, 0.6282, 0.85], ["Sc", 0.3446, 0.3329, 0.9399], ["Y", 0.11, 0.9697, 0.8086], ["N", 0.9743, 0.161, 0.6733], ["O", 0.0124, 0.5351, 0.961], ["O", 0.1745, 0.8398, 0.6251], ["O", 0.91, 0.7835, 0.7909], ["N", 0.9114, 0.2502, 0.7903], ["Sc", 0.325, 0.2504, 0.772], ["Sc", 0.4454, 0.9818, 0.874], ["Sc", 0.1476, 0.1898, 0.6483], ["O", 0.8105, 0.9902, 0.9099], ["O", 0.9932, 0.0072, 0.6248], ["O", 0.4445, 0.2985, 0.7337], ["O", 0.3174, 0.0729, 0.7813], ["N", 0.4636, 0.3612, 0.8043], ["N", 0.2861, 0.9775, 0.8429], ["Sc", 0.7994, 0.9871, 0.6513], ["O", 0.1051, 0.4803, 0.6762], ["N", 0.6911, 0.3156, 0.9572], ["Y", 0.9769, 0.8275, 0.648], ["O", 0.8186, 0.3408, 0.6775], ["Y", 0.1737, 0.6507, 0.6476], ["Y", 0.1359, 0.2946, 0.8739], ["Y", 0.7797, 0.1482, 0.8759], ["O", 0.3564, 0.9121, 0.7274], ["O", 0.9767, 0.4875, 0.6252], ["O", 0.8614, 0.0443, 0.7356], ["O", 0.4646, 0.1928, 0.6776]]}, "definitions": "The barrier for holes is the channel's valence edge less the insulator's, and that for electrons is the insulator's conduction edge less the channel's. By our own rule, the glass's valence edge passes over one filled level for every 20 anions, which in oxides usually puts it 0.2 to 0.7 eV under the highest, and with nitrogen can put it further. Its conduction edge passes over up to as many empty levels that are spread over fewer than ten atoms.", "run_times": ["r²SCAN and HSE06 on the channel's crystal (4 atoms): 11 s on 16 vCPUs (Intel Xeon).", "melt, quench and vibrations of the glass with PET-MAD, 6 runs (104 atoms): 1,481 to 5,841 s each on 4 vCPUs (AMD EPYC).", "r²SCAN relaxation of the glass in the DFT code, 6 runs (104 atoms): 100 to 477 s each on 16 vCPUs (AMD EPYC).", "levels of the glass in the DFT code, once with HSE06 and twice with dielectric-dependent PBE0, 6 runs (104 atoms): 223 to 449 s each on 16 vCPUs (AMD EPYC, Intel Xeon).", "melt and quench of the insulator on the channel with PET-MAD, 10 runs (285 atoms): 625 to 1,804 s each on 16 vCPUs (AMD EPYC, Intel Xeon).", "r²SCAN relaxation of the stack in the DFT code, 10 runs (375 atoms): 443 to 846 s each on 16 vCPUs (Intel Xeon)."]}